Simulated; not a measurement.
{"formula": "NbFe2Ni", "space_group": "P4/mmm", "property": "orbital make-up of the electronic states", "method": {"name": "r²SCAN, with Löwdin's projections of the states", "program": "our DFT code", "known_error": "In our tests on 61 crystals, our DFT code and VASP agreed within 0.05 eV on a centre and 1 point on a share nine times in ten, but another choice of orbitals often changes a share by 10 to 60% of itself, and typically moves a centre by 0.1 eV, or by 0.3 for an early metal's d and 0.7 for a metal's p."}, "notes": ["Our DFT code projects the states on free atoms' orbitals, made orthogonal by Löwdin's method, and our own script averages over energy, so counts and shares are approximate.", "A shell's centre is the mean energy of the middle 80% of its filled states, over all its element's atoms, and its marks are the means around their 10% and 90% points. Its count includes its share of the bonds, so a formally empty shell has one too.", "Energies are from the Fermi level, and states are counted down to −12 eV, or −17 for Nb 4d. A shell may have gaps between its marks, so its centre is a mean and needn't be a level. Weight in a distant band can pull a mark far out, and the centre too.", "Densities of states are of both spins, and are converged to about 5%, except beside narrow peaks and in dips. Those at the Fermi level are averaged over about 0.1 eV, so beside a steep edge they take in its tail.", "The rest of the states lies in shells that aren't named, such as most elements' outer s, or in no orbital, as between the atoms. Most metals' empty p shells aren't projected on, so their neighbours' counts and shares take in part of that weight.", "The remaining notes are on the crystal's structure and ground state.", "r²SCAN puts the magnetic metals Cr, Fe and Co too low in energy beside many of their compounds, so one that has been made can seem unstable, most of all where that element is among its competing phases.", "r²SCAN can give a metal moments that are too large, or that the real one lacks, and can choose the wrong order."], "values": {"filled_shells": {"Nb 4d": {"electrons_per_atom": 4.4, "centre_eV": -3.18, "lower_mark_eV": -5.0, "upper_mark_eV": -1.0}, "Fe 3d": {"electrons_per_atom": 6.8, "centre_eV": -2.43, "lower_mark_eV": -4.3, "upper_mark_eV": -0.7}, "Ni 3d": {"electrons_per_atom": 8.8, "centre_eV": -2.33, "lower_mark_eV": -3.9, "upper_mark_eV": -1.0}}, "states_at_the_fermi_level_per_eV_per_atom": 0.47, "mean_states_per_eV_per_atom_in_ranges_from_the_fermi_level": {"−1.5 to 0 eV": 1.16, "−0.3 to 0 eV": 0.57, "0 to 0.3 eV": 0.44, "0 to 1.5 eV": 0.99}, "shares_at_the_fermi_level_percent": {"Fe 3d": 62, "Ni 3d": 15, "Nb 4d": 14, "the rest": 10}, "states_at_the_fermi_level_per_eV_per_atom_of_its_element": {"Nb 4d": 0.26, "Fe 3d": 0.58, "Ni 3d": 0.29}}, "structure": {"cell": {"a": 3.667, "c": 3.733}, "sites": [["Nb", "1a", 0, 0, 0], ["Fe", "2e", 0, 0.5, 0.5], ["Ni", "1c", 0.5, 0.5, 0]], "relaxed_in": "r²SCAN", "starting_structure": "a calculated one from the Alexandria database"}, "ground_state": {"method": "r²SCAN", "program": "our DFT code", "energy_above_hull_meV_per_atom": 133, "magnetic_order": "ferrimagnetic"}, "notes_on_the_results": {"notes": ["Within 1.5 eV of the Fermi level the density of states, per eV and atom and averaged over about 0.1 eV, is highest (1.75) at +0.85 eV. Within 1.5 eV of the Fermi level it is lowest (0.41) at +0.35 eV."]}, "run_times": {"this_property": ["Our DFT code, r²SCAN single point with density of states (4 atoms, 10×10×10 k-mesh, 18×18×18 k-mesh for the density of states, spin-polarised): 84 s on 4 vCPUs (Intel Xeon)."]}}